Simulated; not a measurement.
{"formula": "Li8N2Te", "space_group": "I4_1md", "property": "electric field gradients and quadrupole couplings", "method": {"name": "r²SCAN", "program": "dft", "known_error": "In our tests on 74 crystals, 83 quadrupole couplings of various elements lay typically 10% from the measured ones, and within 25% four times in five, though small ones can be far off."}, "notes": ["The gradients are for atoms at rest. Vzz is the tensor's principal value of largest size. A coupling is the size of eQVzz/h, for the isotope's tabulated quadrupole moment Q (Stone, IAEA, INDC(NDS)-0833, 2021). A site's number counts its element's sites in the structure's order.", "Spin–orbit coupling is left out, which can move the gradients at and beside Te. In our tests it moved some heavy elements' by next to nothing, and Bi's in Bi₂Se₃ by over half.", "The remaining notes are on the crystal's structure and ground state.", "The gap in r²SCAN is typically 20 to 30% too narrow, by our tests."], "caution": "Some of these results are doubtful; see the notes after them.", "structure": {"cell": {"a": 7.167, "c": 10.191}, "sites": [["Li", "4a", 0, 0, 0], ["Li", "4a", 0, 0, 0.4178], ["Li", "8b", 0, 0.1542, 0.1845], ["Li", "16c", 0.1861, 0.2456, 0.5476], ["N", "8b", 0, 0.269, 0.3759], ["Te", "4a", 0, 0, 0.7296]], "relaxed_in": "r²SCAN", "starting_structure": "a calculated one from the Materials Project"}, "values": {"sites": {"Li1": {"Vzz_1e21_V_per_m2": -0.35, "asymmetry": 0.99, "isotope": "7Li", "quadrupole_coupling_size_MHz": 0.342, "highest_NQR_line_MHz": 0.197}, "Li2": {"Vzz_1e21_V_per_m2": -0.73, "asymmetry": 0.17, "isotope": "7Li", "quadrupole_coupling_size_MHz": 0.707, "highest_NQR_line_MHz": 0.355}, "Li3": {"Vzz_1e21_V_per_m2": 0.34, "asymmetry": 0.14, "isotope": "7Li", "quadrupole_coupling_size_MHz": 0.328, "highest_NQR_line_MHz": 0.165}, "Li4": {"Vzz_1e21_V_per_m2": -0.35, "asymmetry": 0.49, "isotope": "7Li", "quadrupole_coupling_size_MHz": 0.341, "highest_NQR_line_MHz": 0.177}, "N": {"Vzz_1e21_V_per_m2": -2.07, "asymmetry": 0.01, "Vzz_axis": "at 29° to its shortest bond (to Li)", "isotope": "14N", "quadrupole_coupling_size_MHz": 1.03, "highest_NQR_line_MHz": 0.771}, "Te": {"Vzz_1e21_V_per_m2": 1.23, "asymmetry": 0.54}}}, "ground_state": {"method": "r²SCAN", "program": "dft", "energy_above_hull_meV_per_atom": 0, "magnetic_order": "none"}, "notes_on_the_results": {"notes": ["Among the atoms of N, Vzz lies along 4 different directions.", "By Löwdin's projections, N's p orbital along the axis of Vzz holds 1.71 electrons, and the two across it 1.65 each on average. These counts move charge from anions to cations, so they compare only between sites with like neighbours, and to about 0.03 electron. In our tests an imbalance of under 0.2 electron followed the gradient poorly.", "Where the asymmetry is near 1, Vzz's sign and axis say little."]}, "run_times": {"this_property": ["r²SCAN single point with electric field gradients (22 atoms, 144 k-points): 20 s on 4 vCPUs (AMD EPYC).", "r²SCAN single point (22 atoms, 144 k-points): 16 s on 4 vCPUs (AMD EPYC).", "Together these used 2.4 vCPU-minutes."]}}